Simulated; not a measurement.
{"property": "migration barrier of a dopant or an impurity", "host": "LaAlO3", "host_structure": "rhombohedral", "guest": "Ag", "defect": "interstitial Ag", "charge": 2, "unpaired_electrons": 1, "choice_of_charge": "A rough first look in r²SCAN tried the charges +2, +1 and 0, and set aside 0, for which it had no lowest form that held its carriers. This one was taken as the lowest of the rest over part of the gap. It needn't be the stable one at a given Fermi level.", "definition": "The highest point of the lowest path that was found on which the guest can travel without end in at least one direction, counted from the defect's lowest form (a form is a relaxed local minimum), at a fixed charge and spin. As for diffusion in equilibrium, the path needn't pass through that form, though a guest that starts there has to get out of it first. The guest may take a host atom's site while that atom stays beside it (within 3.3 Å for the lowest form, unless the path has a lower one, and about 4.7 Å on the way, or 0.3 Å more in the larger cell). It leaves out the energy to form the defect, and any trapping at others.", "method": "Plane-wave PAW DFT in our DFT code, on the host's r²SCAN lattice, with the supercell fixed and all atoms free. Forms were relaxed from many starts and joined by climbing-image elastic bands, in r²SCAN at 420 eV, in 80 sites with one mean-value k-point. The search then went on from its low forms and hops in 270 sites with the Γ point. In all it took 50 relaxations and 27 bands in r²SCAN. r²SCAN's barrier is from single points on the deciding structures, at 520 eV with one mean-value k-point. HSE06's adds to each of those the change from r²SCAN to HSE06 in the 80-site cell, where both relaxed the forms and the bands. HSE06 had no search of its own. The number of unpaired electrons was held, and a path on which it changes could be lower. A charged cell has a uniform background, and no correction, which would nearly cancel in a barrier. There is no zero-point, thermal, spin–orbit or added dispersion term.", "known_errors": "Against measured barriers of interstitials, r²SCAN missed 13 in covalent semiconductors, mostly silicon, by 0.11 eV on average (at worst 0.75 too low); 5 of H, Li and He in TiO₂, SnO₂ and In₂O₃ by 0.42 eV on average (at worst 1.15 too low); and 10 loosely measured ones, most in nitrides, by 0.43 eV on average (at worst 1.15 too low). HSE06 did about as well. None was of a halogen or in HfO₂, ZrO₂ or Al₂O₃, and a measured barrier can include trapping or be along a harder direction. The search can miss a lower form or path. A second one, with other random starts and twice the effort, moved 3 of 97 barriers by over 0.1 eV. VASP, on the same structures, came within 0.02 eV of 18 r²SCAN barriers of closed-shell defects in hosts with a gap, on average, and 0.11 at worst.", "migration_barrier_eV": {"r2SCAN": 1.87, "HSE06": 1.72}, "r2SCAN_barrier_is_for_travel": "in all three dimensions, to within about 0.05 eV", "directions": {"about": "These are r²SCAN's as relaxed, and those by extent count from form A. Directions and planes are in the conventional cell, and stand for their equivalents, which together may span more dimensions than one path does. All but the lowest had a lighter search, and so are upper bounds.", "r2SCAN_barriers_by_extent_of_travel_eV": {"within the (0 0 1) plane": 1.88, "in all three dimensions": 1.88}}, "path": {"about": "Structures and energies here are r²SCAN's as relaxed, before the final single points, and energies count from form A. A letter stands for all of a form's copies by symmetry, and a hop may be taken either way. Up to five of the lowest forms are listed, with those on the path. Other atoms than those named may lie well off their sites.", "forms": {"A": {"r2SCAN_energy_eV": 0.0, "is": "Ag between the sites. Nearest to the guest are 4 O at 2.06 to 2.07 Å and 2 La at 2.55 Å."}}, "hops": [{"hop": 1, "between": ["A", "A"], "largest_moves": "Ag by 2.7 Å", "r2SCAN_energies_along_it_eV": [0.0, 0.1, 0.81, 1.52, 1.88, 1.56, 0.19, 0.09, 0.05, 0.0], "is_the_highest": true, "its_moments_or_occupations_change_on_the_way": true}], "a_sequence_of_hops_that_repeats": [1], "at_the_highest_saddle": "Nearest to the guest are 1 O at 1.98 Å, 2 O at 2.23 to 2.30 Å, 1 Al at 2.30 Å and 1 La at 2.46 Å."}, "r2SCAN_as_relaxed_by_sites_in_the_supercell_eV": {"80": 1.92, "270": 1.88, "80, for the larger cell's form and saddle": 2.01}, "structures": {"about": "The cells are the host's r²SCAN ones. The atoms are those within 4.5 Å of the guest, in Å from it, as r²SCAN relaxed them. The saddle needn't lie beside the lowest form.", "space_group": "R-3c (167)", "conventional_cell_ang": [[5.368, 0.0, 0.0], [-2.684, 4.649, 0.0], [0.0, 0.0, 13.11]], "supercell_ang": [[-8.052, -4.649, 13.11], [-8.052, 4.649, -13.11], [0.0, -9.297, -13.11]], "lowest_form": ["Ag 0.00 0.00 0.00", "O 0.09 1.63 1.25", "O -0.08 -1.63 -1.25", "O -1.54 -0.80 1.12", "O 1.54 0.80 -1.12", "La -1.79 1.06 -1.47", "La 1.80 -1.06 1.46", "Al -1.38 0.80 2.26", "Al 1.39 -0.80 -2.26", "Al -1.39 -2.41 0.00", "Al 1.39 2.41 0.00", "O 0.12 -2.94 1.11", "O -0.12 2.94 -1.11", "O -0.04 -0.17 3.26", "O 0.05 0.17 -3.27", "O -2.60 1.70 1.05", "O 2.61 -1.70 -1.06", "O -2.78 -1.67 -1.11", "O 2.78 1.67 1.10", "La -1.34 -2.34 3.29", "O -1.25 2.27 3.37", "La 1.34 2.34 -3.29", "La -1.34 3.89 1.09", "O 1.25 -2.27 -3.37", "La 1.35 -3.89 -1.09", "O 2.69 0.06 3.31", "O -2.68 -0.06 -3.31", "O -1.26 -3.94 -1.02", "O 1.26 3.94 1.01", "O -4.06 0.75 -1.07", "O -2.78 0.09 3.24", "O 4.06 -0.75 1.06", "O 2.78 -0.08 -3.24", "O -2.59 -3.20 1.15", "O 2.60 3.20 -1.15", "La 1.36 2.33 3.32", "La -1.36 -2.33 -3.32", "La -4.07 -0.77 1.09", "La 4.07 0.77 -1.10", "O 1.51 -2.40 3.39", "O -1.51 2.41 -3.40", "O -2.83 3.19 -1.20", "O 2.84 -3.19 1.20"], "highest_saddle": ["Ag 0.00 0.00 0.00", "O 0.03 1.97 -0.18", "O -0.71 -0.84 1.94", "Al -2.13 0.03 0.87", "O -1.78 -1.38 -0.45", "La 1.27 -2.02 -0.58", "O 0.91 -0.01 -2.39", "Al 1.09 1.74 -1.66", "O 2.07 -0.68 1.53", "O 2.48 1.05 -0.54", "La 1.06 1.80 1.99", "O -1.85 1.52 1.90", "O -2.94 0.97 -0.45", "La -1.78 0.07 -2.67", "Al 0.93 -1.47 2.83", "O -0.42 2.29 -2.65", "O -0.43 -2.30 -2.67", "Al 3.59 0.09 0.66", "O 0.93 -3.10 1.80", "La -1.86 3.28 -0.42", "O 1.27 3.52 -0.66", "Al -1.74 -3.04 -1.51", "O -0.31 -3.81 -0.46", "O -3.43 -0.75 1.64", "La -1.76 -3.08 1.79", "O 3.66 -1.46 -0.55", "O 0.97 0.14 3.87", "Al 0.94 -1.47 -3.69", "O 2.28 -2.46 -2.65", "O -0.46 3.93 1.65", "O 2.24 2.35 -2.87", "O 3.60 1.57 1.88", "La -1.76 0.08 4.03"]}, "warnings_in_any_run_including_those_set_aside": {"cutoff_below_recommended": "The cutoff of 420 eV is below the recommended 500 eV.", "lost_moment": "An atom or the cell lost its initial magnetic moment.", "changed_spin": "The magnetic moment of an atom or the cell changed by 0.1 Bohr magnetons between two SCF runs.", "changed_orbitals": "An atom's p, d or f electrons moved to other orbitals or atoms between two SCF runs.", "neb_electronic_states": "The barrier may be based on energies from two different electronic states.", "neb_end_point": "The last end point has a residual force of 0.0554 eV/Å, so the barrier from this end point is underestimated."}, "run_times": ["a first look at one charge, with several r²SCAN relaxations side by side, in our DFT code (81 atoms): 341 s on 16 vCPUs (AMD EPYC).", "a stretch of the search, which is many r²SCAN relaxations and elastic bands, in our DFT code, 2 runs (81 to 271 atoms): 4,796 to 6,391 s each on 16 vCPUs (AMD EPYC).", "r²SCAN single point, in our DFT code, 2 runs (81 atoms): 19 to 25 s each on 16 vCPUs (AMD EPYC).", "r²SCAN single point, at the higher cutoff and on the finer mesh, in our DFT code, 4 runs (271 atoms): 209 to 241 s each on 16 vCPUs (AMD EPYC).", "relaxations in r²SCAN and then in HSE06, in our DFT code (81 atoms): 156 s on 16 vCPUs (AMD EPYC).", "elastic bands in r²SCAN and then in HSE06, with their ends' relaxations, in our DFT code, 3 runs (81 atoms): 1,179 to 1,341 s each on 16 vCPUs (AMD EPYC).", "HSE06 single point, in our DFT code (81 atoms): 100 s on 16 vCPUs (AMD EPYC)."]}